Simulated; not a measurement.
{"material": "amorphous Ge₃₂Se₆₈", "family": "infrared chalcogenide glasses", "design": {"base": "Se", "second": "Ge", "second_percent": 32, "third": null, "third_percent": 0, "fourth": null, "fourth_percent": 0}, "nominal_atomic_percent": {"Ge": 32.0, "Se": 68.0}, "method": "One cell of this glass, which learned potentials quenched from the melt and DFT then relaxed. One cell's values scatter about the glass's. The melts were cooled under a load, which was chosen to bring six trial glasses near their measured densities. So fast a quench leaves more disorder than a real glass has, and the composition may really crystallise or unmix. VASP then calculated the cells in r²SCAN+rVV10 at one k-point, without spin. A cell counts as relaxed if no force is over 0.15 eV/Å. A learned potential proposes how the ions follow a strain or a field, and directions in which it slides are pinned. That can leave one cell's modulus a fifth too high. The moduli are Voigt's averages, an upper bound. Neighbours are counted within 0.4 Å of the sum of their covalent radii but not across four-membered rings, and their means are over the atoms. The mean bond length averages each kind of bond's median. The formation energy is from the elements' crystals and molecules, whose runs had their own cutoff and k-meshes, with no correction. The electrons' responses are plain r²SCAN's. The spectrum is of independent electrons on a finer mesh, with the empty bands raised by HSE06's shift. Tauc's line is fitted where α is 100,000 to 400,000 per cm. The index is at 1550 nm, from that spectrum alone. The index leaves out the defects' absorption, below the Tauc gap or under 0.25 eV in r²SCAN. A nearly gapless cell's index can be a fifth from the others'.", "check_against_measurements": {"summary": "Against measurements on chalcogenide films and glasses, this method's mean error, and its root-mean-square error in a change, were: density 3% low and 4% (32 cases, and 1 with no value); Young's modulus 14% low and 20% (32 cases); index 7% high and 11% (18 cases); dielectric constant κ 4% high and 24% (8 cases, and 2 with no value); Tauc gap 22% low and 29% (27 cases). Over amorphous materials of all sorts, they were 1% high and 2% for 50 bond lengths, and 1% high and 13% for 53 coordination numbers. Between like materials the Tauc gap did no better than predicting no change. There were too few cases to judge dielectric constant κ. No formation energy or thermal conductivity was compared.", "properties": {"density": {"bar": "met", "least_change_taken_as_resolved": "10%"}, "Young's modulus": {"bar": "missed, with an error in a change of 20%, against a bar of 13% and 44% for predicting no change", "least_change_taken_as_resolved": "22%"}, "refractive index": {"bar": "missed, with an error in a change of 11%, against a bar of 3.5% and 22% for predicting no change", "least_change_taken_as_resolved": "13%"}, "mean bond length": {"bar": "missed, with an error in a change of 2.7% among films, against a bar of 2% and 22% for predicting no change", "least_change_taken_as_resolved": "4%"}, "mean coordination number": {"bar": "missed, with an error in a change of 13% (15% among films), against a bar of 10% and 69% for predicting no change", "least_change_taken_as_resolved": "17%"}}, "failed": {"Tauc gap, between like materials": "an error in a change of 29%, against a bar of 9% and 24% for predicting no change"}}, "atoms_in_the_cell": {"Ge": 32, "Se": 68}, "density_g_per_cm3": 4.153, "youngs_modulus_gpa": 14.895, "mean_coordination": 2.64, "mean_bond_length_angstrom": 2.379, "formation_energy_ev_per_atom": -0.193, "bulk_modulus_gpa": 10.043, "shear_modulus_gpa": 5.944, "failures": [], "structure_from_the_learned_potential": {"cubic_cell_side_angstrom": 14.481, "positions_angstrom": {"Ge": [[6.651, 8.331, 10.877], [11.561, 7.724, 4.723], [3.637, 5.602, 2.567], [6.563, 10.355, 7.09], [4.562, 12.635, 5.049], [2.973, 3.072, 4.476], [10.887, 4.248, 5.265], [13.998, 4.41, 14.212], [10.939, 13.336, 2.338], [12.391, 3.786, 8.442], [6.066, 5.592, 8.521], [13.212, 10.571, 13.057], [14.253, 6.725, 6.912], [13.085, 10.927, 6.072], [8.503, 0.293, 3.186], [3.058, 10.963, 2.256], [7.945, 11.355, 9.715], [5.871, 7.266, 5.152], [2.256, 0.73, 6.343], [0.347, 9.565, 7.27], [0.097, 12.805, 8.57], [14.315, 4.382, 2.738], [12.782, 4.056, 11.434], [8.71, 6.201, 3.165], [9.23, 0.51, 14.201], [4.566, 3.834, 10.523], [10.536, 9.082, 13.651], [4.632, 1.396, 12.657], [3.981, 12.903, 0.127], [8.025, 7.313, 14.129], [1.148, 12.09, 12.109], [7.78, 14.418, 11.564]], "Se": [[2.275, 13.146, 1.737], [7.953, 8.081, 4.417], [2.303, 1.619, 12.335], [10.83, 6.291, 6.461], [8.803, 10.179, 7.868], [1.634, 9.322, 1.272], [5.872, 5.143, 6.169], [11.448, 14.416, 0.285], [2.967, 5.903, 0.313], [10.85, 6.951, 2.586], [5.054, 8.57, 6.943], [12.607, 9.08, 0.316], [4.517, 7.661, 3.239], [0.347, 5.089, 12.127], [8.678, 12.539, 2.333], [3.025, 10.886, 4.621], [7.486, 5.611, 1.212], [12.399, 11.975, 8.128], [1.729, 5.149, 4.148], [3.95, 13.7, 7.076], [14.278, 12.448, 14.005], [13.052, 2.168, 10.027], [5.326, 3.654, 12.754], [5.482, 11.392, 9.122], [5.103, 0.514, 0.268], [8.008, 13.069, 13.484], [0.491, 13.837, 10.621], [6.419, 3.338, 9.132], [8.253, 1.843, 1.404], [6.794, 0.814, 4.75], [3.496, 12.009, 12.467], [5.187, 11.134, 1.205], [8.774, 4.062, 4.203], [10.795, 2.702, 7.065], [7.814, 7.028, 9.262], [11.892, 3.533, 13.549], [4.616, 9.412, 10.097], [13.275, 8.187, 8.488], [1.902, 7.81, 6.791], [2.616, 2.46, 10.154], [7.87, 10.192, 11.742], [0.392, 9.933, 11.487], [14.441, 4.429, 7.375], [0.073, 0.207, 7.08], [10.656, 0.342, 4.189], [11.072, 10.728, 12.037], [9.07, 1.809, 12.212], [13.678, 12.7, 4.535], [12.659, 3.217, 3.94], [9.964, 6.925, 12.831], [6.027, 7.133, 12.814], [6.782, 11.792, 5.299], [8.6, 9.434, 0.544], [5.582, 0.289, 10.762], [3.359, 2.813, 6.785], [4.778, 3.564, 2.992], [13.834, 6.175, 1.311], [3.345, 8.185, 0.048], [11.027, 9.961, 5.304], [12.735, 11.798, 2.588], [8.858, 13.485, 9.641], [0.708, 2.854, 1.121], [1.759, 11.145, 8.286], [13.862, 7.413, 4.614], [11.511, 5.408, 9.943], [4.992, 14.405, 3.491], [4.038, 6.012, 9.709], [1.631, 1.194, 4.072]]}}, "structure_relaxed_by_dft": {"cubic_cell_side_angstrom": 14.544, "positions_angstrom": {"Ge": [[6.226, 8.562, 10.938], [11.608, 7.787, 4.686], [3.669, 5.775, 2.674], [6.538, 10.63, 7.174], [4.592, 12.722, 4.981], [2.991, 3.1, 4.501], [10.892, 4.346, 5.272], [14.074, 4.395, 14.271], [11.108, 13.295, 2.395], [12.47, 3.818, 8.414], [5.936, 5.716, 8.684], [13.22, 10.542, 12.899], [14.33, 6.752, 6.85], [13.201, 10.917, 6.051], [8.689, 0.169, 3.377], [2.908, 11.135, 2.203], [7.972, 11.549, 9.69], [5.773, 7.535, 5.385], [2.282, 0.678, 6.294], [0.421, 9.562, 7.247], [0.194, 12.791, 8.521], [14.342, 4.425, 2.763], [12.946, 4.018, 11.424], [8.629, 6.302, 3.259], [9.305, 0.461, 14.445], [4.559, 3.724, 10.525], [10.531, 9.045, 13.633], [4.841, 1.315, 12.707], [3.978, 12.941, 0.013], [7.919, 7.427, 14.231], [1.234, 12.034, 12.056], [8.025, 14.381, 11.725]], "Se": [[2.153, 13.275, 1.474], [7.925, 8.169, 4.531], [2.497, 1.338, 12.37], [10.919, 6.383, 6.472], [8.796, 10.299, 7.858], [1.53, 9.413, 1.272], [5.705, 5.362, 6.305], [11.562, 14.454, 0.38], [2.971, 6.03, 0.422], [10.802, 6.954, 2.613], [5.03, 8.798, 7.273], [12.666, 9.059, 0.14], [4.333, 7.856, 3.477], [0.469, 4.975, 12.189], [8.816, 12.522, 2.431], [2.781, 11.243, 4.563], [7.366, 5.753, 1.323], [12.55, 11.94, 8.147], [1.711, 5.147, 4.186], [4.027, 13.782, 7.045], [14.26, 12.46, 13.827], [13.167, 2.162, 9.959], [5.345, 3.615, 12.771], [5.838, 12.146, 8.838], [5.217, 0.419, 0.275], [8.156, 13.059, 13.7], [0.699, 13.82, 10.539], [6.435, 3.412, 9.099], [8.361, 1.76, 1.634], [6.985, 0.678, 4.96], [3.582, 11.849, 12.468], [5.104, 11.233, 1.292], [8.732, 4.157, 4.316], [10.79, 2.803, 7.086], [7.604, 7.156, 9.523], [12.01, 3.49, 13.528], [4.157, 9.177, 10.257], [13.378, 8.203, 8.464], [1.934, 7.792, 6.735], [2.748, 2.162, 10.173], [7.687, 10.335, 11.701], [0.404, 9.914, 11.386], [14.496, 4.444, 7.298], [0.102, 0.149, 7.054], [10.897, 0.162, 4.319], [11.05, 10.605, 11.918], [9.115, 1.803, 12.492], [13.808, 12.721, 4.542], [12.658, 3.274, 3.956], [9.836, 6.89, 12.928], [5.903, 7.34, 13.016], [6.614, 11.491, 4.985], [8.678, 9.516, 0.531], [5.853, 0.219, 10.835], [3.318, 2.798, 6.807], [4.821, 3.722, 3.106], [13.844, 6.184, 1.295], [3.295, 8.31, 0.067], [11.117, 10.032, 5.253], [12.975, 11.822, 2.548], [9.317, 13.474, 9.956], [0.659, 2.855, 1.18], [1.866, 11.151, 8.193], [13.921, 7.492, 4.552], [11.687, 5.435, 9.976], [5.198, 0.052, 3.574], [3.902, 5.914, 9.94], [1.746, 1.168, 4.002]]}}, "run_times": ["melt and quench on a learned NEP in LAMMPS, and an anneal on PET-MAD-S 1.6, 6 runs (100 atoms): 703 to 922 s each on 4 vCPUs (Intel Xeon).", "r²SCAN+rVV10 relaxation in VASP, 6 runs (100 atoms): 355 to 1,779 s each on 16 vCPUs (AMD EPYC, Intel Xeon).", "r²SCAN response to a field in VASP, 4 runs (100 atoms): 1,090 to 2,233 s each on 16 vCPUs (AMD EPYC, Intel Xeon).", "r²SCAN+rVV10 force constants in VASP, 4 runs (100 atoms): 424 to 701 s each on 16 vCPUs (AMD EPYC, Intel Xeon).", "r²SCAN+rVV10 elastic constants in VASP, 6 runs (100 atoms): 598 to 1,187 s each on 16 vCPUs (AMD EPYC, Intel Xeon).", "HSE06 levels in VASP, 4 runs (100 atoms): 159 to 283 s each on 16 vCPUs (AMD EPYC, Intel Xeon).", "r²SCAN optical spectrum in VASP, 4 runs (100 atoms): 436 to 588 s each on 16 vCPUs (AMD EPYC, Intel Xeon)."]}